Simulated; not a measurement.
{"material": "amorphous SiO₂/largely crystalline HfO₂ with an oxide layer of 50% Al and 50% Dy, at 3.6×10¹⁴ cations/cm²", "family": "thinner and thicker dipole layers between amorphous silica and largely crystalline hafnia", "design": {"dopant": "Al", "codopant": "Dy", "share": 50, "cations": 4}, "added_cations_1e14_per_cm2": {"Al": 1.81, "Dy": 1.81}, "method": "Learned potentials made this structure. NEP89 quenched the two films, and PET-MAD relaxed them, and then, with every mass set to 25 u, melted the middle of the stack at 5000 K, held it at 3200 K for 4.5 ps, cooled it to 1400 K in 9 ps and then to 100 K, and relaxed it. r²SCAN in our DFT code at 500 eV (PAW, Γ point, dipole correction) then relaxed it for up to 12 steps, towards 0.12 eV/Å. Atoms tagged 0 stayed where the potentials put them, and those tagged 2 moved as one body. The undoped stacks' and crystalline oxides' values were calculated beforehand in our DFT code, with the same PAW files. A threshold shift is the vacuum step of a blank, which is the same stack with a layer of HfO₂, less this stack's. The learned potential is poor for open 4f shells, so it melted Y in place of Dy, and only the DFT relaxation tells the two apart. There Dy is trivalent, with its 4f electrons held in the core, so their levels are left out of the gap. The blank's layer has as many cations as this one. What HSE06 adds to the blank is taken from a blank with eight. No cell was tested for whether bonds still join the silica to the hafnia.", "check_against_measurements": "At this dose the method failed its check. With La, Al and Y, mean shifts from the blank were 0.165 V off, where predicting no shift gives 0.166, though the three came out in the measured order. From the stack with no layer, which wasn't the check's zero, they were 0.05 V off. The measured values were interpolated or scaled from other doses, and the other elements and quantities are unchecked at this one. Measured with Al alone, in other stacks: +40 mV for each 10¹⁴/cm² (Suarez-Segovia et al., IEEE Electron Device Letters), and +0.12 V for 0.56 nm of its oxide (Zheng et al., IEEE Transactions on Electron Devices, 2022). Measured with Dy alone, in other stacks: about −0.25 V from a 1 nm cap, of which an unknown share reached the interface (Van Elshocht et al., Journal of Vacuum Science and Technology B 27, 209, 2009).", "limits": "There is no silicon channel, gate metal or fixed charge, and the layer was put at the interface by hand. The potentials have no explicit long-range electrostatics. PET-MAD's energies favour large dipoles more than r²SCAN's do, so it probably exaggerates differences between layers. The slab's free faces can set its gap. The melt's height is fixed by an assumed volume for each oxide, which the added thickness mostly repeats.", "note": "This is one small glass. Its step scatters from glass to glass by 0.6 to 1.2 V, depending on the layer, so only the mean of many is a prediction. A state's shares are as our DFT code divides it among the atoms, and another division would give other shares.", "caution": "Some of these results are doubtful; see the notes after them.", "zero_of_the_shifts": "The blank only adds HfO₂ to HfO₂, which should shift nothing, yet its vacuum step lies 0.21 ± 0.05 V from that of the stack with no layer, for an unknown cause. So the zero of these shifts is unsure by about that much, and those from the blank were mostly more negative than the measured ones. This layer's mean shift is negative from the blank and positive from the stack with no layer, so the calculation doesn't show which way it moves a threshold.", "threshold_shift_of_all_cells_V": {"mean": -0.112, "standard_error": 0.088, "cells": 124, "mean_from_the_stack_with_no_layer": 0.103}, "r2SCAN": {"vacuum_step_hafnia_less_silica_eV": -0.909, "slab_gap_eV": 4.211, "highest_filled_state_shares": {"O": 0.93, "Si": 0.0, "Hf": 0.06, "Dy": 0.0, "Al": 0.0}, "lowest_empty_state_shares": {"O": 0.43, "Si": 0.01, "Hf": 0.56, "Dy": 0.0, "Al": 0.0}, "threshold_shift_V": -0.008, "largest_force_left_eV_per_angstrom": 0.077, "dopants": {"Al": {"effective_coordination_number": 3.99, "oxygen_bond_angstrom": 1.775, "share_of_its_oxygens_on_Si": 0.62, "share_of_its_oxygens_on_Hf": 0.25}, "Dy": {"effective_coordination_number": 5.37, "oxygen_bond_angstrom": 2.246, "share_of_its_oxygens_on_Si": 0.45, "share_of_its_oxygens_on_Hf": 0.64}}, "Si_O_Si_bridges": 43, "oxygens_on_one_Si": 10, "O_O_bonds": 0}, "structure_from_the_learned_potentials": {"cell_angstrom": [10.5, 10.5, 28.0], "elements": "O Si O O O O O O Si Si O O O Si O O O Si O O Si O O O Si Si O Si Si Si Si O O O O O O Si Si O Si O Si O O O O O Si Si O O O Si O O O Si O O Si O Si O O Si Si O O O O O Hf O O O Hf O O O O O O O O O Hf O Hf O O O O O O O Hf O O O O O Hf O Hf O O O Hf O Hf Hf Hf O O O Hf O Hf Hf O O O Hf Hf O Hf O Hf O O Hf O O O Hf O Hf Hf Hf O Hf O O O Dy O Al O Dy O Al O O", "tags": "1100001100011111010100011011000110001000100101011100010010010101011010002121112222112222121221221112211112122222121211112112212221221111121221111111111111", "positions_angstrom": [[8.346, 4.45, 12.604], [0.787, 1.07, 9.47], [7.84, 9.416, 5.862], [8.157, 5.403, 7.651], [1.144, 0.239, 6.108], [3.814, 4.537, 5.849], [7.388, 8.841, 10.245], [6.956, 0.936, 9.798], [5.002, 1.686, 6.384], [2.759, 5.348, 6.812], [5.724, 2.92, 5.638], [2.983, 4.002, 11.122], [5.088, 9.881, 10.561], [4.056, 2.792, 11.356], [7.591, 6.506, 11.433], [8.339, 8.716, 12.742], [7.448, 3.324, 9.159], [8.974, 5.538, 11.546], [1.737, 1.59, 8.23], [3.481, 1.349, 11.084], [8.158, 5.497, 6.023], [0.932, 2.723, 5.91], [3.029, 6.828, 6.23], [9.219, 4.96, 10.057], [7.325, 8.116, 11.69], [9.995, 9.21, 8.914], [10.094, 8.351, 10.281], [0.246, 1.697, 12.244], [6.322, 9.556, 6.428], [4.019, 7.942, 6.846], [8.679, 4.283, 8.701], [4.749, 5.768, 10.37], [10.218, 6.234, 12.197], [1.177, 5.092, 6.71], [6.14, 9.698, 8.046], [0.122, 8.522, 5.865], [0.122, 2.986, 13.167], [4.744, 5.787, 8.708], [5.435, 4.437, 6.092], [9.903, 0.354, 8.963], [4.866, 9.549, 12.156], [5.652, 0.36, 5.767], [0.051, 3.935, 6.488], [5.814, 8.214, 12.341], [9.838, 3.474, 7.883], [5.289, 3.054, 10.298], [8.956, 8.503, 7.901], [1.59, 10.395, 10.294], [2.465, 0.18, 11.607], [6.258, 2.27, 9.247], [4.578, 7.365, 8.282], [5.369, 8.294, 6.014], [9.338, 4.465, 5.534], [9.63, 9.623, 13.202], [8.583, 6.984, 5.623], [2.973, 9.179, 6.755], [0.39, 2.13, 10.649], [1.333, 9.26, 6.712], [5.412, 1.902, 7.929], [2.133, 6.706, 11.079], [9.041, 8.372, 6.28], [4.886, 2.925, 12.752], [1.845, 1.586, 6.611], [3.24, 9.372, 12.157], [5.596, 4.886, 7.655], [3.248, 5.618, 11.35], [6.383, 9.934, 9.615], [3.397, 1.702, 6.201], [0.467, 8.807, 12.829], [3.217, 5.222, 8.394], [0.969, 8.95, 8.269], [6.674, 5.241, 5.394], [6.46, 7.756, 22.18], [3.359, 3.514, 17.79], [10.416, 6.017, 22.553], [5.988, 9.339, 18.636], [9.893, 4.987, 17.42], [3.205, 8.643, 16.258], [2.358, 9.513, 22.6], [5.163, 9.505, 22.55], [2.677, 4.258, 20.776], [10.457, 4.269, 20.59], [1.031, 6.368, 17.492], [1.625, 0.96, 12.738], [2.359, 6.008, 22.594], [7.932, 0.759, 20.789], [6.458, 0.756, 22.176], [7.604, 9.51, 22.606], [2.211, 10.178, 17.095], [10.463, 0.76, 20.593], [6.31, 6.199, 18.181], [10.408, 2.521, 22.544], [2.682, 0.758, 20.785], [0.218, 9.249, 16.986], [5.213, 7.75, 20.591], [7.935, 7.763, 20.795], [2.979, 7.034, 17.349], [6.067, 2.619, 18.657], [7.697, 8.123, 16.756], [5.206, 4.255, 20.584], [2.352, 2.512, 22.595], [2.948, 1.018, 15.499], [5.553, 0.702, 18.224], [8.955, 9.122, 18.899], [5.057, 4.429, 18.32], [10.465, 7.774, 20.6], [1.127, 1.405, 17.248], [7.929, 4.264, 20.783], [3.797, 6.007, 21.067], [7.6, 2.51, 22.595], [9.047, 6.013, 21.079], [1.209, 4.262, 22.173], [9.464, 3.982, 14.386], [5.212, 0.752, 20.588], [7.742, 0.724, 17.437], [5.162, 6.001, 22.545], [7.179, 7.86, 18.762], [3.657, 0.429, 18.225], [0.188, 7.96, 18.544], [2.155, 2.8, 16.397], [5.158, 2.508, 22.542], [4.125, 6.01, 16.009], [3.798, 6.038, 18.926], [1.215, 7.763, 22.183], [1.209, 0.762, 22.178], [6.174, 4.192, 16.643], [3.798, 9.509, 21.072], [7.604, 6.006, 22.604], [9.042, 2.513, 21.07], [9.186, 6.365, 18.818], [10.414, 9.521, 22.564], [3.793, 2.509, 21.065], [0.51, 3.987, 15.912], [5.987, 5.253, 14.187], [2.077, 8.607, 18.565], [4.562, 1.631, 14.569], [9.285, 9.934, 14.755], [6.455, 4.257, 22.172], [8.825, 9.769, 16.647], [9.051, 9.513, 21.084], [2.683, 7.761, 20.788], [7.454, 2.663, 16.921], [8.793, 5.432, 15.836], [8.295, 2.69, 15.095], [8.93, 3.417, 18.04], [6.116, 4.801, 12.186], [5.159, 0.16, 13.283], [0.626, 7.616, 11.526], [5.653, 1.435, 16.183], [6.662, 6.226, 15.982], [3.904, 5.655, 12.837], [4.23, 5.06, 14.522], [3.562, 3.469, 14.907], [9.585, 0.576, 12.419]]}, "structure_after_r2SCAN": {"cell_angstrom": [10.5, 10.5, 28.0], "elements": "O Si O O O O O O Si Si O O O Si O O O Si O O Si O O O Si Si O Si Si Si Si O O O O O O Si Si O Si O Si O O O O O Si Si O O O Si O O O Si O O Si O Si O O Si Si O O O O O Hf O O O Hf O O O O O O O O O Hf O Hf O O O O O O O Hf O O O O O Hf O Hf O O O Hf O Hf Hf Hf O O O Hf O Hf Hf O O O Hf Hf O Hf O Hf O O Hf O O O Hf O Hf Hf Hf O Hf O O O Dy O Al O Dy O Al O O", "tags": "1100001100011111010100011011000110001000100101011100010010010101011010002121112222112222121221221112211112122222121211112112212221221111121221111111111111", "positions_angstrom": [[8.376, 4.552, 12.538], [0.795, 1.072, 9.46], [7.84, 9.416, 5.862], [8.157, 5.403, 7.651], [1.144, 0.239, 6.108], [3.814, 4.537, 5.849], [7.416, 8.951, 10.23], [6.872, 0.987, 9.854], [5.002, 1.686, 6.384], [2.759, 5.348, 6.812], [5.724, 2.92, 5.638], [2.976, 4.106, 11.147], [5.028, 9.86, 10.514], [4.058, 2.9, 11.312], [7.663, 6.621, 11.368], [8.389, 8.813, 12.711], [7.448, 3.324, 9.159], [9.021, 5.628, 11.496], [1.737, 1.59, 8.23], [3.488, 1.438, 11.14], [8.158, 5.497, 6.023], [0.932, 2.723, 5.91], [3.029, 6.828, 6.23], [9.24, 5.003, 10.024], [7.369, 8.215, 11.664], [9.995, 9.21, 8.914], [10.092, 8.351, 10.272], [0.256, 1.806, 12.155], [6.322, 9.556, 6.428], [4.019, 7.942, 6.846], [8.679, 4.283, 8.701], [4.772, 5.826, 10.358], [10.272, 6.29, 12.182], [1.177, 5.092, 6.71], [6.14, 9.698, 8.046], [0.122, 8.522, 5.865], [0.183, 3.136, 13.016], [4.744, 5.787, 8.708], [5.435, 4.437, 6.092], [9.903, 0.354, 8.963], [4.901, 9.626, 12.144], [5.652, 0.36, 5.767], [0.051, 3.935, 6.488], [5.866, 8.297, 12.325], [9.838, 3.474, 7.883], [5.203, 3.16, 10.171], [8.956, 8.503, 7.901], [1.628, 10.434, 10.306], [2.474, 0.251, 11.641], [6.223, 2.313, 9.242], [4.578, 7.365, 8.282], [5.369, 8.294, 6.014], [9.338, 4.465, 5.534], [9.67, 9.772, 13.092], [8.583, 6.984, 5.623], [2.973, 9.179, 6.755], [0.439, 2.208, 10.563], [1.333, 9.26, 6.712], [5.412, 1.902, 7.929], [2.171, 6.812, 11.048], [9.041, 8.372, 6.28], [4.994, 3.049, 12.639], [1.845, 1.586, 6.611], [3.276, 9.48, 12.23], [5.596, 4.886, 7.655], [3.275, 5.72, 11.344], [6.346, 9.979, 9.609], [3.397, 1.702, 6.201], [0.502, 8.926, 12.761], [3.217, 5.222, 8.394], [0.969, 8.95, 8.269], [6.674, 5.241, 5.394], [6.605, 8.111, 21.931], [3.501, 3.71, 17.687], [10.561, 6.373, 22.304], [6.185, 9.646, 18.413], [10.072, 5.229, 17.285], [3.324, 8.852, 15.977], [2.503, 9.869, 22.352], [5.308, 9.86, 22.301], [2.822, 4.613, 20.528], [10.602, 4.624, 20.341], [1.179, 6.606, 17.295], [1.584, 1.034, 12.727], [2.504, 6.363, 22.346], [8.078, 1.114, 20.54], [6.604, 1.112, 21.928], [7.75, 9.865, 22.357], [2.359, 10.392, 16.854], [10.608, 1.116, 20.344], [6.463, 6.486, 17.962], [10.554, 2.876, 22.295], [2.828, 1.114, 20.536], [0.367, 9.492, 16.737], [5.358, 8.106, 20.343], [8.08, 8.118, 20.547], [3.102, 7.292, 17.136], [6.215, 2.939, 18.469], [7.862, 8.406, 16.54], [5.351, 4.61, 20.335], [2.498, 2.868, 22.346], [3.085, 1.228, 15.323], [5.695, 1.0, 18.073], [9.121, 9.434, 18.654], [5.195, 4.737, 18.087], [10.61, 8.13, 20.352], [1.272, 1.614, 17.084], [8.074, 4.62, 20.534], [3.942, 6.363, 20.818], [7.745, 2.865, 22.346], [9.192, 6.368, 20.831], [1.354, 4.617, 21.924], [9.632, 4.192, 14.277], [5.357, 1.107, 20.34], [7.875, 1.022, 17.31], [5.307, 6.356, 22.296], [7.33, 8.142, 18.538], [3.818, 0.576, 18.031], [0.331, 8.232, 18.305], [2.314, 3.009, 16.269], [5.303, 2.864, 22.293], [4.303, 6.176, 15.933], [3.948, 6.347, 18.704], [1.36, 8.118, 21.934], [1.354, 1.117, 21.929], [6.362, 4.463, 16.447], [3.943, 9.864, 20.823], [7.75, 6.362, 22.355], [9.188, 2.869, 20.821], [9.317, 6.672, 18.59], [10.56, 9.876, 22.315], [3.938, 2.864, 20.817], [0.678, 4.203, 15.777], [6.1, 5.466, 14.038], [2.221, 8.845, 18.321], [4.717, 1.812, 14.437], [9.365, 10.194, 14.609], [6.6, 4.613, 21.923], [8.959, 10.072, 16.514], [9.196, 9.869, 20.835], [2.828, 8.116, 20.539], [7.625, 2.949, 16.809], [8.96, 5.655, 15.699], [8.514, 2.881, 15.005], [9.103, 3.678, 17.951], [6.187, 4.903, 12.08], [5.286, 0.278, 13.194], [0.666, 7.69, 11.512], [5.804, 1.711, 16.034], [6.868, 6.487, 15.785], [3.952, 5.802, 12.802], [4.378, 5.247, 14.451], [3.726, 3.658, 14.8], [9.585, 0.685, 12.242]]}, "notes_on_the_results": {"known_limit": "Where our DFT code holds a lanthanide's 4f shell in the core, it uses pslibrary's PAW files with an added f projector. That projector was set by agreement with VASP, so a repeat in VASP isn't wholly independent. "}, "run_times": ["melt and quench of 2 cells with the learned potential PET-MAD, 64 runs (154 atoms): 1,965 to 4,939 s each on 4 vCPUs (AMD EPYC, Intel Xeon).", "r²SCAN relaxation in our DFT code, 126 runs (154 atoms): 100 to 594 s each on 16 vCPUs (AMD EPYC, Intel Xeon).", "HSE06 single point in our DFT code, 4 runs (154 atoms): 413 to 609 s each on 16 vCPUs (AMD EPYC)."]}